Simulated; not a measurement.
{"formula": "BaPd3Zn2", "space_group": "P6/mmm", "property": "electric field gradients and quadrupole couplings", "method": {"name": "r²SCAN", "program": "our DFT code", "known_error": "In our tests on 74 crystals, 83 quadrupole couplings of various elements lay typically 10% from the measured ones, and within 25% four times in five, though small ones can be far off."}, "notes": ["The gradients are for atoms at rest. Vzz is the tensor's principal value of largest size. A coupling is the size of eQVzz/h, for the isotope's tabulated quadrupole moment Q (Stone, IAEA, INDC(NDS)-0833, 2021).", "The gradient at Pd is what is left of large parts that cancel. In our repeats of gradients over 0.3 × 10²¹ V/m² that passed our other checks, our DFT code's and VASP's sizes differed by over a quarter at 3 of 36 sites of Pd and 12 of 55 of Pt."], "caution": "Some of these results are doubtful; see the notes after them.", "structure": {"cell": {"a": 5.749, "c": 3.971}, "sites": [["Ba", "1a", 0, 0, 0], ["Pd", "3g", 0.5, 0, 0.5], ["Zn", "2c", "1/3", "2/3", 0]], "relaxed_in": "r²SCAN", "starting_structure": "a calculated one from the Alexandria database"}, "values": {"sites": {"Ba": {"Vzz_1e21_V_per_m2": 9.98, "asymmetry": 0.0, "isotope": "137Ba", "quadrupole_coupling_size_MHz": 56.9, "highest_NQR_line_MHz": 28.5}, "Pd": {"Vzz_1e21_V_per_m2": -10.9, "asymmetry": 0.11, "isotope": "105Pd", "quadrupole_coupling_size_MHz": 173, "highest_NQR_line_MHz": 51.9}, "Zn": {"Vzz_1e21_V_per_m2": -7.42, "asymmetry": 0.0, "Vzz_axis": "along c", "isotope": "67Zn", "quadrupole_coupling_size_MHz": 21.9, "highest_NQR_line_MHz": 6.56}}}, "ground_state": {"method": "r²SCAN", "program": "our DFT code", "energy_above_hull_meV_per_atom": 0, "magnetic_order": "none"}, "notes_on_the_results": {"notes": ["At Ba and Pd, a coarser mesh of k-points may change the gradient by up to a quarter, or by 0.04 × 10²¹ V/m² where it is small."]}, "run_times": {"this_property": ["Our DFT code, r²SCAN single point with electric field gradients, 2 runs (6 atoms): 22 s (1,936 k-points) and 37 s (4,116 k-points) on 4 vCPUs (AMD EPYC)."]}}